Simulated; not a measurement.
{"formula": "CuNi2F6", "space_group": "P4_2/mnm", "property": "Bader charges", "method": {"name": "r²SCAN+U (U = 3 eV on Cu and 2.4 eV on Ni), with Bader's analysis of the density", "program": "our DFT code", "known_error": "In our tests on over 100 crystals, our DFT code's and VASP's mean charges of an element differed by 0.01 e in the median, and by about 0.3 e at most, in perchlorates, where our DFT code's match a calculation with all the electrons."}, "notes": ["A Bader charge is not an oxidation state: in a salt it's usually smaller, and in an alloy it also counts how the atoms share the space.", "Our own script averages the atoms' charges, and gives any maximum of the density on a bond between two like atoms of a non-metal or metalloid to those atoms.", "The remaining notes are on the crystal's structure and ground state.", "In our tests on five chlorides and bromides, the gap in r²SCAN with a U was up to 1.5 eV too narrow. We have tested no fluoride, whose gap may be several eV too narrow.", "r²SCAN+U can choose the wrong magnetic order, or give one to a crystal that really has none.", "Where Cu is beyond divalent, the gap and the moments can be false: r²SCAN with a U gave both to LaCuO₃, whose films are paramagnetic metals (Wang et al., arXiv:2504.07369, 2025)."], "structure": {"cell": {"a": 4.609, "c": 9.42}, "sites": [["Cu", "2a", 0, 0, 0], ["Ni", "4e", 0, 0, 0.3329], ["F", "4f", 0.2966, 0.2966, 0], ["F", "8j", 0.3014, 0.3014, 0.3294]], "relaxed_in": "r²SCAN+U (U = 3 eV on Cu and 2.4 eV on Ni)", "starting_structure": "a calculated one from the Alexandria database"}, "values": {"mean_charges_e": {"Cu": 1.47, "Ni": 1.51, "F": -0.75}, "mean_basin_volumes_Å3": {"Cu": 8.8, "Ni": 8.8, "F": 12.3}}, "ground_state": {"method": "r²SCAN+U", "program": "our DFT code", "energy_above_hull_meV_per_atom": 13, "magnetic_order": "antiferromagnetic"}, "run_times": {"this_property": ["Our DFT code, r²SCAN+U single point with Bader charges (18 atoms, 192 k-points, spin-polarised): 30 s on 16 vCPUs (AMD EPYC)."]}}